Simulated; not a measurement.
{"formula": "GeTeSe", "space_group": "C2/m", "property": "Bader charges", "method": {"name": "r²SCAN+rVV10, with Bader's analysis of the density", "program": "our DFT code", "known_error": "In our tests on over 100 crystals, our DFT code's and VASP's mean charges of an element differed by 0.01 e in the median, and by about 0.3 e at most, in perchlorates, where our DFT code's match a calculation with all the electrons."}, "notes": ["A Bader charge is not an oxidation state: in a salt it's usually smaller, and in an alloy it also counts how the atoms share the space.", "Our own script averages the atoms' charges, and gives any maximum of the density on a bond between two like atoms of a non-metal or metalloid to those atoms.", "Electrons between the atoms, as in an electride, count as an atom's unless the density has a maximum there.", "The values leave out spin–orbit coupling."], "structure": {"cell": {"a": 14.567, "b": 3.702, "c": 6.465, "beta": 93.72}, "sites": [["Ge", "4i", 0.1024, 0, 0.1345], ["Te", "4i", 0.0636, 0, 0.7324], ["Se", "4i", 0.3047, 0, 0.737]], "relaxed_in": "r²SCAN+rVV10", "starting_structure": "a calculated one from the Alexandria database"}, "values": {"mean_charges_e": {"Ge": 0.68, "Te": -0.14, "Se": -0.54}, "mean_basin_volumes_Å3": {"Ge": 17.7, "Te": 36.1, "Se": 33.1}}, "ground_state": {"method": "r²SCAN+rVV10", "program": "our DFT code", "energy_above_hull_meV_per_atom": 59, "magnetic_order": "none"}, "run_times": {"this_property": ["Our DFT code, r²SCAN+rVV10 single point with Bader charges (6 atoms, 588 k-points): 15 s on 16 vCPUs (AMD EPYC)."]}}